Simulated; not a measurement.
{"formula": "LaMnCo2", "space_group": "R-3m", "property": "plasma frequency and Fermi velocity", "method": {"name": "r²SCAN", "program": "The DFT code and BoltzTraP2 26.3.1", "known_error": "In our tests on 28 metals, its plasma frequencies missed the measured ones by 13% in the median and were mostly too high, most of all in the magnets Fe and FeSn, at 1.7 and 2.6 times the measured."}, "notes": ["BoltzTraP2 interpolated the bands from 1128 irreducible k-points. The sums over the Fermi surface are at 300 K, without spin–orbit coupling. The plasma frequency is Drude's, unscreened. All electrons are taken to have one mean free path λ, which isn't calculated. Correlations that make electrons heavier are left out.", "These are the figures of the magnetic order that is given, and can change much with that order.", "The remaining notes are on the crystal's structure and ground state.", "r²SCAN puts the magnetic metals Cr, Fe and Co too low in energy beside many of their compounds, so one that has been made can seem unstable, most of all where that element is among its competing phases.", "r²SCAN can give a metal moments that are too large, or that the real one lacks, and can choose the wrong order."], "values": {"plasma_frequency_eV": 2.92, "rms_fermi_velocity_1e5_m_per_s": 2.39, "resistivity_times_mean_free_path_1e-16_ohm_m2": 16.6, "lowest_plasma_frequency_eV": 1.45, "highest_plasma_frequency_eV": 3.43, "resistivity_times_mean_free_path_along_best_axis_1e-16_ohm_m2": 12.6, "resistivity_times_mean_free_path_along_worst_axis_1e-16_ohm_m2": 44.7}, "structure": {"cell": {"a": 4.254, "c": 15.083}, "sites": [["La", "3a", 0, 0, 0], ["Mn", "3b", 0, 0, 0.5], ["Co", "6c", 0, 0, 0.1818]], "relaxed_in": "r²SCAN", "starting_structure": "a calculated one from the Alexandria database"}, "ground_state": {"method": "r²SCAN", "program": "dft", "energy_above_hull_meV_per_atom": 219, "magnetic_order": "antiferromagnetic"}, "notes_on_the_results": {"notes": ["The plasma frequency is 3.43 eV in the ab plane and 1.45 along c, with a root mean square of 2.92. On their own k-mesh, these sums have 1.13 states per eV and atom at the Fermi level.", "The resistivity times λ is 12.6 × 10⁻¹⁶ Ω m² in the ab plane and 44.7 along c, with a harmonic mean of 16.6."]}, "run_times": {"this_property": ["r²SCAN single point with band energies, 8 runs (8 atoms, 1,728 k-points, spin-polarised): from 32 s (bands at 438 k-points) to 2.2 min (bands at 564 k-points) on 16 vCPUs, summing to 8.2 min.", "BoltzTraP2, band interpolation and Boltzmann transport, 4 runs (8 atoms, 12 bands): from 4 s (66 irreducible k-points) to 14 s (1,128 irreducible k-points) on 4 vCPUs, summing to 30 s.", "Together these used 2.2 vCPU-hours."]}}